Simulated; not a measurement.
{"property": "core-level binding energies and their shifts (XPS)", "surface": "hydroxylated anatase TiO₂(001), with 4.7 terminal OH per nm²", "species": "What this step leaves on the surface.", "step": "First ligand exchange, on hydroxylated anatase TiO₂(001), with 4.7 terminal OH per nm²: InMe₃ binds at O–H and loses Me as CH₄", "equation": "O–H* + InMe₃ → O–InMe₂* + CH₄", "notation": "A star marks what is bound to the surface. Me is methyl.", "molecules": ["InMe₃, trimethylindium (TMIn)", "CH₄, methane"], "structure_from": "r²SCAN+rVV10 in our DFT code relaxed it, after a search with a learned potential. In that functional the step's energy is -2.40 eV, where a negative one is downhill. That doesn't show that the step occurs, and the product may have lower forms.", "series": ["Core levels after a step on several surfaces: InMe₃ binds at X–H and loses Me as CH₄, changing the surface", "Core levels after a step on hydroxylated anatase TiO₂(001), with 4.7 terminal OH per nm²: MMe₃ binds at O–H and loses Me as CH₄, changing the central atom M"], "slab": "The slab was cut from the bulk crystal, with 4 trilayers, of which the lowest 2 are held. Split water has opened every third row of its Ti–O–Ti bridges, at places that were sought with the learned potential PET-MAD and ranked in r²SCAN+rVV10. Its back has the same ending, which is held too. Here its cell has 78 O, 36 Ti, 17 H, In and 2 C in all, on 1.28 nm², which makes 0.78 of the added species per nm². The spacing of the opened rows is this cell's, and the slab leaves out the real clean face's reconstruction. One OH in six gives no hydrogen bond.", "definition": "A binding energy is the energy that takes one electron out of that atom's core shell, with the other electrons relaxed and the nuclei held, as in the main line of an X-ray photoelectron spectrum (XPS). It counts from the clean face's vacuum level, with the substrate's own lines held where they are on the clean face, as spectra are aligned in practice. A measured spectrum counts from the sample's Fermi level, and so lies several eV lower, so it's the distances between the lines here, the substrate's included, that compare with one. A shift is this line less the other, so that a positive one is a higher binding energy. Its initial-state part is the change in the depth of the shell's Kohn–Sham level without a hole, and its final-state part is the rest, which is negative where the hole is better screened. Satellites, multiplets and vibrations are left out.", "method": "Plane-wave PAW DFT in VASP 6.6.1, in r²SCAN, HSE06 and PBEsol, all on that one structure, with a cutoff of 450 eV, real-space projectors, Gaussian smearing of 0.05 eV, a shifted 2×2 mesh, and the Coulomb kernel cut off across the vacuum. The PAW files are O, Ti_sv, H, In_d and C. Each energy is the difference of two self-consistent total energies, with and without the hole (ΔSCF). The hole is spherical and has no spin, and the rest of the core is frozen. The runs have no spin. The electron leaves the slab. Our own classical correction turns the thin slab, with a hole in every cell, into a thick solid with one hole. It treats the hole as a charge in a layered dielectric (after Komsa and Pasquarello, Phys. Rev. Lett. 110, 095505, 2013), whose permittivity is the slab's own answer to a field in r²SCAN. With a hole the bands' fillings are held, with few or no empty bands, so VASP's warnings of too few bands and of their order are expected. The energy is minimised until a step gains under 3 meV, or for at most 16 steps (twice, if those still gain over 30), in PBEsol from the ground state's orbitals, and then in each other functional from the last one's. That aims at the state which grows out of the ground state, though where the hole pulls an empty level down, electrons can drift into it. HSE06 took one point of that mesh, plus r²SCAN's change from there to the whole mesh. Charges are Bader's, from critic2, and count the hole's own. They're only a rough guide to a shift, since a hole makes its atom's basin swell, and the border between two atoms of one element moves easily. So a species' gain of Bader electrons overstates what the hole draws from the slab, most of all where its atom is bonded to the surface. A bond here is a distance within about 0.4 Å of the sum of two covalent radii.", "scale": "The calculation gives only differences, so each functional is made to match one measured line of each element, which no shift depends on: In 3d5/2 at 443.9 eV from the Fermi level in indium (as given by the X-Ray Data Booklet), with HSE06 made to match r²SCAN on InMe3 gas instead; C 1s at 290.84 eV in CH4 gas (as given by Wang and Chong, 2025); O 1s at 539.9 eV in H2O gas (as given by Ozaki et al., 2016); Ti 2p3/2 at 453.8 eV from the Fermi level in titanium (as given by the X-Ray Data Booklet), with HSE06 made to match r²SCAN on TiCl4 gas instead. ", "known_errors": "Our lab check was on OH, water and small molecules on oxides, half of them on TiO₂. r²SCAN missed 14 measured shifts between two lines of one element in one sample by 0.30 eV on average, or 11% of their mean size (HSE06 by 0.31 eV and PBEsol by 0.29 eV), and by 1.1 at most, and had the right sign in 14 of the 14 of 0.2 eV or more. It missed 4 distances between lines of unlike elements by 0.34 eV on average, or 0.16% (HSE06 by 0.26 eV and PBEsol by 0.53 eV), and by 0.5 at most. That met our own marks. It had no case like this one, with such a species on this sort of substrate, so these values' errors may be larger. The scale of In and Ti is set in a metallic crystal, and carries over to other materials less well. On such scales r²SCAN's binding energies of gases were off from measurements by -0.1 to +0.1 eV for Sn, -1.2 to -0.3 eV for Ti, -1.1 to -0.3 eV for Cr, +0.3 to +0.4 eV for Fe and +0.2 to +0.9 eV for Co (at most 0.3%), and no other element was tested. A distance between such a line and another element's has that error too, and shifts between like compounds should be surer. On the molecules by which we chose the PAW files, r²SCAN's shifts differed on average from those of all-electron PySCF, whose whole core relaxes, by 0.04 eV for In (2%; 3 molecules; 0.08 eV in the final-state part alone), 0.05 eV for C (1%; 10 molecules; 0.03 eV in the final-state part alone), 0.03 eV for O (2%; 8 molecules; 0.05 eV in the final-state part alone) and 0.09 eV for Ti (3%; 3 molecules; 0.10 eV in the final-state part alone). In tests on a few insulators and semiconductors, a line moved by 0.03 eV on average and 0.16 at most with the holes twice as far apart, at the same coverage (21 holes, in PBEsol); by 0.03 eV on average and 0.10 at most with a thicker slab (9 holes, in PBEsol); by 0.01 eV on average and 0.08 at most with a finer k-mesh (15 holes, in PBEsol); by 0.03 eV on average and 0.13 at most with a cutoff of 600 eV and exact projectors (9 holes, in r²SCAN). Between our thin slabs of one compound, the distance of the substrate's own lines from each other varies by up to about 0.4 eV (0.7 in SrTiO₃). No shift of a surface species from a free molecule was checked against measurements, and such a one also has the error of the face's vacuum level. The lines are for this coverage, and include the field of the species in the other cells. In three PBEsol tests outside metals, a quarter of the coverage moved a line by 0.14 to 0.37 eV, or 14 to 27% of the species' change to the vacuum level. A line also depends on its structure: bonds 0.02 Å shorter moved one molecule's Hf 4f by 0.22 eV.", "doubts_on_the_structure": ["Each line's atom is described by its bonds in the structure that was used."], "substrate": {"about": "Its own lines are of a hole on one atom near the clean slab's middle, which is only 5 Å under its outermost atoms, moved by their initial-state shifts to the mean of that element's atoms there.", "binding_energy_eV": {"Ti 2p3/2": {"r²SCAN": 463.5, "HSE06": 463.84, "PBEsol": 463.03}, "O 1s": {"r²SCAN": 535.65, "HSE06": 535.76, "PBEsol": 535.69}}, "standard_deviation_of_those_atoms'_levels_in_r²SCAN_eV": {"Ti": 0.06, "O": 0.12}, "electronic_permittivity_in_the_slab's_middle_in_r²SCAN": 5.7, "change_of_the_vacuum_level_from_the_clean_face's_in_r²SCAN_eV": -0.29}, "lines": [{"line": "In 3d5/2", "atom": "In1", "which_is": "In in C2H6In, bonded to 2 C, and to 2 O of the surface", "atoms_like_it_with_itself": 1, "bond_lengths_ang": {"C": [2.14, 2.14], "surface O": [2.22, 2.29]}, "height_over_the_clean_face's_outermost_heavy_atom_ang": 1.5, "binding_energy_eV": {"r²SCAN": 450.0, "HSE06": 450.03, "PBEsol": 449.94}, "shifts": [{"from": "free InMe3's In bonded to 3 C", "eV": {"r²SCAN": -0.5, "HSE06": -0.46, "PBEsol": -0.57}, "initial-state_part_in_r²SCAN_eV": 0.69, "final-state_part_in_r²SCAN_eV": -1.19}], "in_r²SCAN": {"bader_charge_without_and_with_the_hole_e": [1.39, 1.81], "species'_gain_of_bader_electrons_with_the_hole": 0.21, "correction_for_the_hole's_images_already_included_eV": 2.82}}, {"line": "C 1s", "atom": "C2", "which_is": "C in C2H6In, bonded to 3 H and In", "atoms_like_it_with_itself": 2, "bond_lengths_ang": {"H": [1.09, 1.09, 1.09], "In": [2.14]}, "height_over_the_clean_face's_outermost_heavy_atom_ang": 2.3, "binding_energy_eV": {"r²SCAN": 288.84, "HSE06": 288.9, "PBEsol": 288.94}, "shifts": [{"from": "free InMe3's C bonded to 3 H and In", "eV": {"r²SCAN": -0.51, "HSE06": -0.49, "PBEsol": -0.53}, "initial-state_part_in_r²SCAN_eV": 0.57, "final-state_part_in_r²SCAN_eV": -1.08}], "in_r²SCAN": {"bader_charge_without_and_with_the_hole_e": [-0.26, -1.21], "species'_gain_of_bader_electrons_with_the_hole": 0.13, "correction_for_the_hole's_images_already_included_eV": 2.95}}, {"line": "O 1s", "atom": "O3", "which_is": "surface O bonded to H and Ti, and to In of the species", "atoms_like_it_with_itself": 1, "bond_lengths_ang": {"H": [1.01], "Ti": [1.85], "species In": [2.29]}, "hydrogen_bonds": ["donated to O, 1.54 Å from the H"], "height_over_the_clean_face's_outermost_heavy_atom_ang": 0.0, "binding_energy_eV": {"r²SCAN": 536.65, "HSE06": 536.69, "PBEsol": 536.62}, "shifts": [{"from": "the substrate's own line", "eV": {"r²SCAN": 1.0, "HSE06": 0.93, "PBEsol": 0.94}, "initial-state_part_in_r²SCAN_eV": 0.08, "final-state_part_in_r²SCAN_eV": 0.92}], "in_r²SCAN": {"bader_charge_without_and_with_the_hole_e": [-1.27, -0.85], "correction_for_the_hole's_images_already_included_eV": 2.53}}, {"line": "O 1s", "atom": "O4", "which_is": "surface O bonded to Ti, and to In of the species", "atoms_like_it_with_itself": 1, "bond_lengths_ang": {"Ti": [1.74], "species In": [2.22]}, "hydrogen_bonds": ["accepted from O, 1.55 Å from the H"], "height_over_the_clean_face's_outermost_heavy_atom_ang": -0.1, "binding_energy_eV": {"r²SCAN": 535.39, "HSE06": 535.39, "PBEsol": 535.49}, "shifts": [{"from": "the substrate's own line", "eV": {"r²SCAN": -0.27, "HSE06": -0.37, "PBEsol": -0.19}, "initial-state_part_in_r²SCAN_eV": -0.55, "final-state_part_in_r²SCAN_eV": 0.28}], "in_r²SCAN": {"bader_charge_without_and_with_the_hole_e": [-1.13, -0.72], "correction_for_the_hole's_images_already_included_eV": 2.5}}], "agreement_of_the_functionals": {"shifts_whose_sign_they_agree_on": 4, "shifts_whose_sign_they_disagree_on": 0, "their_mean_span": "0.10 eV, or 17% of the shifts' mean size"}, "clean_face's_top_atoms'_binding_energies_in_r²SCAN_eV": ["O bonded to H and Ti, 0.1 Å deep: 536.17", "O bonded to H and Ti, 0.1 Å deep: 536.97", "O bonded to 2 Ti, 0.9 Å deep: 535.73", "O bonded to 3 Ti, 1.9 Å deep: 535.79", "O bonded to 3 Ti, 3.5 Å deep: 535.63"], "structure": {"about": "In Å, with z along the outward normal. The atoms with lines are numbered, and the rest of the species and the slab's nearest atoms follow.", "cell_ang": [[11.325, 0.0, 0.0], [0.0, 11.325, 0.0], [0.0, 0.0, 25.0]], "atoms": ["In1 0.00 0.00 0.00", "C2 0.04 -1.95 0.88", "O3 1.74 -0.24 -1.47", "O4 -1.61 -0.18 -1.52", "H -0.97 -2.29 1.07", "H 0.61 -1.93 1.81", "H 0.51 -2.64 0.18", "C 0.06 2.10 0.41", "H 0.78 2.57 -0.25", "H -0.93 2.53 0.23", "H 0.34 2.27 1.45", "H 1.99 -1.22 -1.51", "H -1.78 -1.72 -1.55", "Ti -1.75 0.83 -2.93", "Ti 2.02 0.78 -2.99", "O 2.07 2.46 -2.40", "O 2.44 -2.68 -1.71", "O -1.82 -2.72 -1.60", "O -1.77 2.54 -2.31", "O 0.14 0.70 -3.46", "H -4.44 -0.27 -1.09", "O -3.64 0.60 -3.41", "O 3.91 0.42 -3.35", "H 3.40 -2.69 -1.49", "O -1.75 0.32 -4.96", "O 2.04 0.35 -4.93", "Ti 2.02 4.13 -3.16"]}, "run_times": ["the ground state of a slab in VASP, in PBEsol and then r²SCAN, with its answer to a field (134 atoms): 1,749 s on 16 vCPUs (AMD EPYC).", "the ground state of a slab in VASP, in PBEsol and then r²SCAN and then HSE06 (134 atoms): 3,722 s on 16 vCPUs (AMD EPYC).", "a core hole of a slab in VASP, in PBEsol and then r²SCAN, 4 runs (134 atoms): 617 to 863 s each on 16 vCPUs (AMD EPYC, Intel Xeon).", "a core hole of a slab in VASP, in PBEsol and then r²SCAN and then HSE06, 4 runs (134 atoms): 2,113 to 2,766 s each on 16 vCPUs (AMD EPYC)."]}